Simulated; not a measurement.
{"formula": "SrSc2Mg9", "space_group": "R-3m", "property": "orbital make-up of the electronic states", "method": {"name": "r²SCAN, with Löwdin's projections of the states", "program": "our DFT code", "known_error": "In our tests on 61 crystals, our DFT code and VASP agreed within 0.05 eV on a centre and 1 point on a share nine times in ten, but another choice of orbitals often changes a share by 10 to 60% of itself, and typically moves a centre by 0.1 eV, or by 0.3 for an early metal's d and 0.7 for a metal's p."}, "notes": ["Our DFT code projects the states on free atoms' orbitals, made orthogonal by Löwdin's method, and our own script averages over energy, so counts and shares are approximate.", "A shell's centre is the mean energy of the middle 80% of its filled states, over all its element's atoms, and its marks are the means around their 10% and 90% points. Its count includes its share of the bonds, so a formally empty shell has one too.", "Energies are from the Fermi level, and states are counted down to −17 eV. A shell may have gaps between its marks, so its centre is a mean and needn't be a level. Weight in a distant band can pull a mark far out, and the centre too.", "Densities of states are of both spins, and are converged to about 5%, except beside narrow peaks and in dips. Those at the Fermi level are averaged over about 0.1 eV, so beside a steep edge they take in its tail.", "The empty d shell of Sr is projected on for the shares, and not for the counts.", "The d shells of Sr and Sc are wide enough to take in part of the neighbours' states, so their weight in the filled states and at the Fermi level can be too high."], "caution": "Some of these results are doubtful; see the notes after them.", "values": {"filled_shells": {"Sc 3d": {"electrons_per_atom": 1.9, "centre_eV": -0.81, "lower_mark_eV": -2.5, "upper_mark_eV": -0.1}}, "states_at_the_fermi_level_per_eV_per_atom": 0.74, "mean_states_per_eV_per_atom_in_ranges_from_the_fermi_level": {"−1.5 to 0 eV": 0.6, "−0.3 to 0 eV": 0.74, "0 to 0.3 eV": 0.75, "0 to 1.5 eV": 0.66}, "shares_at_the_fermi_level_percent": {"Sc 3d": 48, "Sr 4d": 10, "the rest": 42}, "states_at_the_fermi_level_per_eV_per_atom_of_its_element": {"Sr 4d": 0.87, "Sc 3d": 2.14}}, "structure": {"cell": {"a": 6.004, "c": 29.301}, "sites": [["Sr", "3a", 0, 0, 0], ["Sc", "6c", 0, 0, 0.1492], ["Mg", "3b", 0, 0, 0.5], ["Mg", "6c", 0, 0, 0.3344], ["Mg", "18h", 0.1634, 0.8366, 0.2458]], "relaxed_in": "r²SCAN", "starting_structure": "a calculated one from the Alexandria database"}, "ground_state": {"method": "r²SCAN", "program": "our DFT code", "energy_above_hull_meV_per_atom": 43, "magnetic_order": "ferromagnetic", "kind_of_order_is_decided_in_this_method": false}, "notes_on_the_results": {"notes": ["Within 1.5 eV of the Fermi level the density of states, per eV and atom and averaged over about 0.1 eV, is highest (0.92) at the upper end of that range. Within 1.5 eV of the Fermi level it is lowest (0.34) at +1.00 eV.", "The rest of the states lies in shells that aren't named, such as most elements' outer s, or in no orbital, as between the atoms. At the Fermi level it is so large that the named shells are a poor description. Most metals' empty p shells aren't projected on, so their neighbours' counts and shares take in part of that weight.", "The remaining notes are on the crystal's structure and ground state.", "The magnetic order is undecided, since the lowest states are too close to rank with confidence. DFT often gives a metal weak moments that the real one lacks, so this one's may not be real."]}, "run_times": {"this_property": ["Our DFT code, r²SCAN single point with density of states, 4 runs (12 atoms, 13×13×13 k-mesh for the density of states, spin-polarised): from 63 s (7×7×7 k-mesh) to 2.7 min (11×11×11 k-mesh) on 16 vCPUs (AMD EPYC), summing to 7.5 min.", "Of these, the runs added for the analysis of the shells (methods run: r²SCAN) used 59 vCPU-minutes.", "Of these, the runs added for the analysis of the Fermi level (methods run: r²SCAN) used 60 vCPU-minutes.", "A calculation may also rest on runs that weren't added for it."]}}